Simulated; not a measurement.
{"formula": "FeTa2S6", "space_group": "Cm", "property": "Seebeck coefficient against doping and temperature", "of": {"carriers": "electrons"}, "method": {"name": "Boltzmann equation at a constant relaxation time, on HSE06's bands with spin–orbit coupling", "program": "The DFT code and BoltzTraP2 26.3.1", "known_error": "In our only tests with gaps over 1 eV in r²SCAN, on three oxides and TiCoSb, whose gaps reach 2.2 eV, it fell short of all 14 measured coefficients, typically by a third. Our tests had bands that were fitted to HSE06's levels at fewer k-points."}, "notes": ["Each mass is that of one parabolic band with as many electrons and the same conductivity or Seebeck coefficient.", "The values without an axis are for grains of all orientations side by side. In so low a symmetry the axes are the conductivity's principal ones, which are found anew at each doping and temperature.", "While one sign of carrier conducts, the coefficient depends on how the relaxation time changes with energy, and not on its length. The second set of values has scattering in proportion to the density of states, which in doped crystals missed measurements by more, nearly always falling short, and sometimes had the wrong sign.", "Doping only moves the Fermi level in the static crystal's bands, which is crude at 10²¹ per cm³. Phonon drag and polarons are left out, and whether the crystal can be so doped or so heated isn't calculated.", "The remaining notes are on the crystal's structure and ground state.", "The gap in r²SCAN+rVV10 is typically 20 to 30% too narrow, by our tests."], "caution": "Some of these results are doubtful; see the notes after them.", "structure": {"cell": {"a": 5.59, "b": 9.678, "c": 6.384, "beta": 106.78}, "sites": [["Fe", "2a", 0, 0, 0], ["Ta", "4b", -0.0003, 0.3333, 0.0004], ["S", "2a", 0.6031, 0, 0.7535], ["S", "2a", 0.7646, 0, 0.2456], ["S", "4b", 0.0765, 0.1582, 0.754], ["S", "4b", 0.2392, 0.1582, 0.2468]], "relaxed_in": "r²SCAN+rVV10", "starting_structure": "a calculated one, made by putting other elements into a structure from the Materials Project or the Crystallography Open Database and relaxing it with the learned potential PET-OMat"}, "values": {"net_doping_per_cm3": [1e+18, 1e+19, 1e+20, 1e+21], "seebeck_coefficient_microvolt_per_K": {"300 K": [-682, -485, -300, -146], "600 K": [-794, -596, -398, -208], "900 K": [-836, -638, -439, -244]}, "seebeck_coefficient_with_scattering_by_density_of_states_microvolt_per_K": {"300 K": [-538, -341, -157, -67], "600 K": [-695, -498, -304, -148], "900 K": [-776, -578, -382, -202]}, "seebeck_coefficient_by_axis_microvolt_per_K": {"best conducting": {"300 K": [-670, -473, -289, -142], "600 K": [-788, -590, -393, -204], "900 K": [-832, -634, -436, -240]}, "second": {"300 K": [-726, -529, -340, -166], "600 K": [-815, -616, -418, -223], "900 K": [-846, -648, -450, -251]}, "third": {"300 K": [-633, -436, -249, -93], "600 K": [-741, -542, -346, -160], "900 K": [-801, -603, -405, -216]}}, "conductivity_over_relaxation_time_1e18_per_ohm_m_s": {"300 K": [0.02, 0.2, 1.9, 16], "600 K": [0.015, 0.15, 1.5, 14], "900 K": [0.013, 0.13, 1.3, 13]}, "conductivity_over_relaxation_time_by_axis_1e18_per_ohm_m_s": {"best conducting": {"300 K": [0.033, 0.32, 3.1, 24], "600 K": [0.022, 0.22, 2.2, 20], "900 K": [0.019, 0.19, 1.9, 18]}, "second": {"300 K": [0.019, 0.19, 1.9, 19], "600 K": [0.018, 0.18, 1.8, 18], "900 K": [0.017, 0.17, 1.7, 17]}, "third": {"300 K": [0.0095, 0.094, 0.86, 5.2], "600 K": [0.0045, 0.045, 0.44, 3.5], "900 K": [0.0032, 0.032, 0.32, 2.8]}}, "undoped_seebeck_coefficient_microvolt_per_K": {"900 K": -220}, "undoped_seebeck_coefficient_with_scattering_by_density_of_states_microvolt_per_K": {"900 K": 163}, "undoped_seebeck_coefficient_by_axis_microvolt_per_K": {"best conducting": {"900 K": -212}, "second": {"900 K": -179}, "third": {"900 K": -582}}, "undoped_conductivity_over_relaxation_time_1e18_per_ohm_m_s": {"900 K": 0.00024}, "undoped_conductivity_over_relaxation_time_by_axis_1e18_per_ohm_m_s": {"best conducting": {"900 K": 0.00036}, "second": {"900 K": 0.00033}, "third": {"900 K": 4.5e-05}}, "undoped_carriers_of_each_sign_per_cm3": {"900 K": 1.1e+16}, "fermi_level_above_the_conduction_band_bottom_eV": {"300 K": [-0.12, -0.06, 0.0, 0.08], "600 K": [-0.33, -0.21, -0.09, 0.04], "900 K": [-0.56, -0.38, -0.2, -0.01]}, "conductivity_mass_in_electron_masses": {"300 K": [1.4, 1.4, 1.5, 1.8], "600 K": [1.9, 1.9, 1.9, 2.0], "900 K": [2.1, 2.1, 2.2, 2.2]}, "seebeck_mass_in_electron_masses": {"300 K": [4.3, 4.3, 4.7, 5.9], "600 K": [5.1, 5.1, 5.1, 5.2], "900 K": [4.7, 4.7, 4.7, 4.6]}, "highest_power_factor_over_relaxation_time_1e10_W_per_m_K2_s": {"300 K": 34, "600 K": 61, "900 K": 75}, "doping_at_that_power_factor_per_cm3": {"300 K": 1e+21, "600 K": 1e+21, "900 K": 1e+21}, "seebeck_coefficient_at_that_power_factor_microvolt_per_K": {"300 K": -146, "600 K": -208, "900 K": -244}, "gap_of_these_bands_eV": 1.79}, "ground_state": {"method": "r²SCAN+rVV10", "program": "dft", "energy_above_hull_meV_per_atom": 42, "magnetic_order": "none"}, "notes_on_the_results": {"notes": ["HSE06's levels were calculated at every k-point. A rough fit to them, from r²SCAN's bands, served only to choose the first of those k-points.", "The bands have a gap of 1.79 eV, against a gap of 1.26 eV in r²SCAN with spin–orbit coupling.", "Within 0.3 eV of their bottom, the conduction bands have minima at a point near k = (0.55, 0, −0.2) (2 valleys), at a point near k = (0.26, 0.86, −0.12) (4 valleys, 0.04 eV higher), at a point near k = (0.26, 1, −0.12) (2 valleys, 0.12 eV higher) and at Γ (one valley, 0.22 eV higher). Here k is in the reciprocal axes of the conventional cell. Valleys with a barrier of under 15 meV between them count as one. Where two bands cross, the interpolation can make the crossing look like a valley.", "The sums count the calculated bands' states within 1.2 eV of the band edges, with BoltzTraP2's limit on the Fermi function's argument (fd._FD_XMAX) set to 60. For the second set, our script finds the mean squared velocity at each energy in bins of 0.005 meV, on up to eight randomly shifted k-meshes.", "BoltzTraP2 interpolated the bands from 437 k-points that symmetry leaves distinct, and misses further points near the edges by about 1 meV. As a check, the sums were repeated with those further points in the interpolation, with other random shifts. That changes the given tables of Seebeck coefficients and conductivities by 1% or less, with a coefficient's size taken as at least 86 μV/K and at most 500.", "The undoped values hang on the gap, and the coefficient above all on the assumption that electrons and holes have the same relaxation time. At 900 K the two sets disagree even in its sign, so the bands alone don't settle it. At 900 K they hold only for a perfect crystal, since a real one's defects can outnumber so few carriers. At 300 and 600 K so few carriers cross the gap that they aren't given.", "The highest power factor is sought among the dopings of 10¹⁷ to 10²¹ per cm³ that give the coefficient the carriers' own sign, and leave the Fermi level within 0.5 eV of the gap. At 300, 600 and 900 K it is still rising at one of those limits."]}, "run_times": {"this_property": ["r²SCAN single point, 2 runs (9 atoms): 11 s (63 k-points) and 23 s (240 k-points) on 4 vCPUs (AMD EPYC).", "r²SCAN single point with band energies, 3 runs (9 atoms, 63 k-points): from 10 s (bands at 10 k-points) to 28 s (bands at 136 k-points) on 4 vCPUs (AMD EPYC), summing to 53 s.", "r²SCAN+SOC single point with band energies, 9 runs (9 atoms, 63 k-points): from 6 s (bands at 12 k-points) to 70 s (bands at 150 k-points) on 16 vCPUs, summing to 4.9 min.", "Gaussian-process model of a hybrid's correction to the bands, 5 runs: 3 to 9 s each on 4 vCPUs (AMD EPYC), summing to 32 s.", "HSE06+SOC single point with band energies, 4 runs (9 atoms, 30 k-points, light settings): from 2.3 min to 2.9 min (both of those: bands at 19 k-points) on 16 vCPUs (Intel Xeon), summing to 10 min.", "HSE06+SOC single point with band energies, 5 runs (9 atoms, 30 k-points, light settings): from 5.5 min (bands at 32 k-points) to 38 min (bands at 205 k-points) on 16 vCPUs (Intel Xeon), summing to 1.7 h.", "BoltzTraP2, band interpolation and Boltzmann transport, 2 runs (9 atoms, 18 bands): 40 s (437 irreducible k-points) and 45 s (477 irreducible k-points) on 4 vCPUs (AMD EPYC).", "BoltzTraP2, band interpolation and search for valleys (9 atoms, 18 bands, 437 irreducible k-points): 10 s on 4 vCPUs (AMD EPYC).", "Together these used 31 vCPU-hours."]}}